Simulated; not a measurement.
{"formula": "MnPdRhO6", "space_group": "P-31c", "property": "Bader charges", "method": {"name": "r²SCAN, with Bader's analysis of the density", "program": "our DFT code", "known_error": "In our tests on over 100 crystals, our DFT code's and VASP's mean charges of an element differed by 0.01 e in the median, and by about 0.3 e at most, in perchlorates, where our DFT code's match a calculation with all the electrons."}, "notes": ["A Bader charge is not an oxidation state: in a salt it's usually smaller, and in an alloy it also counts how the atoms share the space.", "Our own script averages the atoms' charges, and gives any maximum of the density on a bond between two like atoms of a non-metal or metalloid to those atoms.", "Electrons between the atoms, as in an electride, count as an atom's unless the density has a maximum there.", "The remaining notes are on the crystal's structure and ground state.", "Without a U, r²SCAN can turn an insulating oxide or halide with moments into a metal.", "r²SCAN can give a metal moments that are too large, or that the real one lacks, and can choose the wrong order."], "caution": "The crystal's structure or ground state is in some doubt; see the notes after the results.", "structure": {"cell": {"a": 4.958, "c": 8.323}, "sites": [["Mn", "2b", 0, 0, 0], ["Pd", "2c", "1/3", "2/3", 0.25], ["Rh", "2d", "2/3", "1/3", 0.25], ["O", "12i", 0.0032, 0.334, 0.6198]], "relaxed_in": "r²SCAN", "starting_structure": "a calculated one from the Alexandria database"}, "values": {"mean_charges_e": {"Mn": 1.99, "Pd": 1.54, "Rh": 1.69, "O": -0.87}, "mean_basin_volumes_Å3": {"Mn": 7.1, "Pd": 10.4, "Rh": 10.3, "O": 10.1}}, "ground_state": {"method": "r²SCAN", "program": "our DFT code", "energy_above_hull_meV_per_atom": 158, "magnetic_order": "ferrimagnetic"}, "notes_on_the_results": {"notes": ["The remaining notes are on the crystal's structure and ground state.", "The Mn ions lie on a symmetry axis and, by a rough count from the net moment, may have their d level partly filled. Uniform strains that split it led to no clearly lower state, but no run started from a Jahn–Teller distortion that alternates from ion to ion. So r²SCAN could have missed a gap that needs such a distortion, or an order of the orbitals or charges.", "The ground state leaves out spin–orbit coupling, which is strong on Rh, and can change or remove the moments, and with them the order and any gap."]}, "run_times": {"this_property": ["Our DFT code, r²SCAN single point with Bader charges (18 atoms, 600 k-points, spin-polarised): 28 s on 16 vCPUs (AMD EPYC)."]}}